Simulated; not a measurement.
{"material": "amorphous Ti₀.₉Y₀.₁O₁.₁₉N₀.₅₁ on SiGe₃", "family": "amorphous insulators on silicon, germanium and other cubic channels", "design": {"channel": "SiGe3", "host": "Ti", "guest": "Y", "share": 0.1, "nitrogen": 0.3}, "what": "one periodic stack of amorphous Ti₀.₉Y₀.₁O₁.₁₉N₀.₅₁ and SiGe₃(001), with two interfaces", "formula": "Ti44Y5Ge64N29O68Si24", "method": "A stack is periodic, with two abrupt interfaces on SiGe₃(001), and has no native oxide, interlayer, hydrogen or fixed charge. The insulator has just enough extra anions to take the electrons of the faces' cut bonds. The channel is an unstrained, ordered cell of eight atoms, and not a random alloy. The insulator was melted and quenched between the faces by the learned potential PET-MAD, with every mass set to 25 u, under restraints that keep the channel whole, its back bonds free of anions, the anions apart and the film unpolarised. Then r²SCAN relaxed it for up to about eight steps at one k-point, with the channel's inner planes held, and lined up the two sides by the potentials at their atoms. The insulator's edges are medians over 6 cells of the glass alone, which PET-MAD quenched and r²SCAN relaxed. They are from PBE0 with 1/ε∞ of exact exchange, in one snapshot of PET-MAD's zero-point and 300 K vibrations. The channel's edges are HSE06's at r²SCAN's lattice, with the valence edge raised as spin–orbit coupling raises r²SCAN's. The code is our DFT code, but for the channel's lattice and spin–orbit shift and the glass's ε∞, which are VASP's.", "check_against_measurements": {"summary": "This method failed its check, against internal photoemission from one group on 12 channels and photoemission from seven groups on silicon. Between channels, a change in the insulator's conduction edge over the channel's valence edge was 0.68 eV off (root mean square), where 0.5 was allowed and predicting no change gives 0.70. A change of insulator was 0.69 eV off for electrons, against 0.64, and 0.87 for holes, against 0.92. Without silica, both were about twice as far off as predicting no change. Against internal photoemission, the conduction edges of insulators other than silica lay 0.5 eV too low on silicon, on average, and 0.5 eV too high on germanium. Barriers for holes were 0.7 eV too high on average, and Al₂O₃'s and HfO₂'s on silicon 0.9 to 2.3 eV too high. Nine of the alloy channels weren't compared, SiGe among them. The channel's gap, which the barrier for electrons subtracts, is unchecked, as are the density, the permittivity and the bonds.", "properties": {}}, "caveats": ["The potential feels no long-range field, and it sets where the ions near the interface end up, and so the interface's dipole. Melting eight pairs again in r²SCAN moved their mean barriers by up to 0.7 eV, and the standard errors leave that out.", "A stack has a gap if r²SCAN gives it over 0.3 eV at its one k-point. The others are averaged in, and the mean is unsound if they are the majority.", "By our own rule, a cell is partly crystallised if its cations' strongest Bragg peak is over half a perfect crystal's. Glassy ones have 0.15 to 0.4 of it, and some lie between.", "The hybrid's gaps of these glasses can miss those of real films by about 2 eV either way. Silica's is 9.9 eV against a measured 8.9 (Afanas'ev and Stesmans, 2000)."], "this_stack": {"electron_barrier_ev": 0.045, "hole_barrier_ev": 2.267, "r2scan_gap_at_one_k_point_ev": 0.257}, "mean_of_all_stacks": {"electron_barrier_ev": 0.331, "hole_barrier_ev": 1.98, "percent_with_a_gap": 70.0}, "partly_crystallised": false, "strongest_bragg_peak_of_the_cations": 0.169, "mean_atom_of_the_channel_faces": {"bonds_to_insulator_anions": 2.062, "bonds_to_insulator_cations": 0.25, "bonds_along_the_face": 0.0, "share_with_under_four_bonds": 0.062}, "largest_force_left_ev_angstrom": 0.334, "quench_ps": 13.8, "structure_from_learned_potential": {"lattice_angstrom": [[11.229, 0.0, 0.0], [0.0, 11.229, 0.0], [0.0, 0.0, 31.615]], "sites_fractional": [["Ge", 0.0441, 0.04, 0.4495], ["Ge", 0.2479, 0.2549, 0.4335], ["Ge", 0.9992, 0.4944, 0.4494], ["Ge", 0.2268, 0.712, 0.4463], ["Ge", 0.5126, 0.0213, 0.4409], ["Ge", 0.7162, 0.2408, 0.4519], ["Ge", 0.4573, 0.4602, 0.4363], ["Ge", 0.7672, 0.7771, 0.4389], ["Ge", 0.3756, 0.1233, 0.3937], ["Ge", 0.363, 0.618, 0.395], ["Ge", 0.8753, 0.1324, 0.4067], ["Ge", 0.8726, 0.6149, 0.4009], ["Si", 0.1158, 0.3851, 0.3963], ["Si", 0.1308, 0.8773, 0.4046], ["Si", 0.6227, 0.371, 0.399], ["Si", 0.6263, 0.8865, 0.3967], ["Si", 0.2482, 0.993, 0.3559], ["Si", 0.2427, 0.4962, 0.3523], ["Si", 0.7557, 0.0061, 0.3568], ["Si", 0.746, 0.4969, 0.3565], ["Ge", 0.9965, 0.2507, 0.3566], ["Ge", 0.0011, 0.7528, 0.3585], ["Ge", 0.5026, 0.2512, 0.3534], ["Ge", 0.5008, 0.7514, 0.3565], ["Ge", 0.1264, 0.1236, 0.3108], ["Ge", 0.3736, 0.3764, 0.3108], ["Ge", 0.1264, 0.6236, 0.3108], ["Ge", 0.3736, 0.8764, 0.3108], ["Ge", 0.6264, 0.1236, 0.3108], ["Ge", 0.8736, 0.3764, 0.3108], ["Ge", 0.6264, 0.6236, 0.3108], ["Ge", 0.8736, 0.8764, 0.3108], ["Ge", 0.0014, 0.9986, 0.2654], ["Ge", 0.2486, 0.2514, 0.2654], ["Ge", 0.0014, 0.4986, 0.2654], ["Ge", 0.2486, 0.7514, 0.2654], ["Ge", 0.5014, 0.9986, 0.2654], ["Ge", 0.7486, 0.2514, 0.2654], ["Ge", 0.5014, 0.4986, 0.2654], ["Ge", 0.7486, 0.7514, 0.2654], ["Ge", 0.3736, 0.1236, 0.221], ["Ge", 0.3736, 0.6236, 0.221], ["Ge", 0.8736, 0.1236, 0.221], ["Ge", 0.8736, 0.6236, 0.221], ["Si", 0.1264, 0.3764, 0.221], ["Si", 0.1264, 0.8764, 0.221], ["Si", 0.6264, 0.3764, 0.221], ["Si", 0.6264, 0.8764, 0.221], ["Si", 0.2486, 0.9986, 0.1776], ["Si", 0.2486, 0.4986, 0.1776], ["Si", 0.7486, 0.9986, 0.1776], ["Si", 0.7486, 0.4986, 0.1776], ["Ge", 0.0014, 0.2514, 0.1776], ["Ge", 0.0014, 0.7514, 0.1776], ["Ge", 0.5014, 0.2514, 0.1776], ["Ge", 0.5014, 0.7514, 0.1776], ["Ge", 0.1264, 0.1236, 0.1332], ["Ge", 0.3736, 0.3764, 0.1332], ["Ge", 0.1264, 0.6236, 0.1332], ["Ge", 0.3736, 0.8764, 0.1332], ["Ge", 0.6264, 0.1236, 0.1332], ["Ge", 0.8736, 0.3764, 0.1332], ["Ge", 0.6264, 0.6236, 0.1332], ["Ge", 0.8736, 0.8764, 0.1332], ["Ge", 0.998, 0.0023, 0.0843], ["Ge", 0.2602, 0.2446, 0.0867], ["Ge", 0.9985, 0.4983, 0.0873], ["Ge", 0.2504, 0.7577, 0.0846], ["Ge", 0.5021, 0.9975, 0.0869], ["Ge", 0.7535, 0.2511, 0.0858], ["Ge", 0.4984, 0.4995, 0.0882], ["Ge", 0.7582, 0.7429, 0.0869], ["Ge", 0.3682, 0.1065, 0.0377], ["Ge", 0.3793, 0.6263, 0.042], ["Ge", 0.8679, 0.122, 0.036], ["Ge", 0.8656, 0.6051, 0.0382], ["Si", 0.1348, 0.3803, 0.0477], ["Si", 0.1243, 0.8816, 0.0372], ["Si", 0.6241, 0.3797, 0.045], ["Si", 0.6376, 0.8732, 0.0461], ["Si", 0.1655, 0.0133, 0.9774], ["Si", 0.2315, 0.5201, 0.0041], ["Si", 0.6945, 0.0173, 0.9934], ["Si", 0.7197, 0.4949, 0.9923], ["Ge", 0.0337, 0.2515, 0.9975], ["Ge", 0.0135, 0.7241, 0.9993], ["Ge", 0.5125, 0.2471, 0.9986], ["Ge", 0.5421, 0.7184, 0.0011], ["N", 0.9084, 0.6531, 0.7285], ["Ti", 0.7713, 0.4228, 0.5429], ["O", 0.5051, 0.5587, 0.4775], ["Ti", 0.6606, 0.9638, 0.7526], ["O", 0.8926, 0.9342, 0.8723], ["N", 0.0843, 0.5328, 0.788], ["Ti", 0.8773, 0.8066, 0.7269], ["Ti", 0.1066, 0.66, 0.5246], ["O", 0.344, 0.4231, 0.7827], ["O", 0.4909, 0.4714, 0.7074], ["O", 0.8234, 0.5204, 0.807], ["O", 0.5576, 0.5667, 0.7917], ["N", 0.2291, 0.3549, 0.8844], ["O", 0.0009, 0.002, 0.5035], ["N", 0.6692, 0.7651, 0.6031], ["N", 0.6958, 0.817, 0.7272], ["N", 0.3334, 0.6399, 0.8229], ["O", 0.2751, 0.5779, 0.724], ["O", 0.8991, 0.1805, 0.8122], ["Ti", 0.3372, 0.6825, 0.8774], ["O", 0.1479, 0.7679, 0.7742], ["O", 0.7644, 0.396, 0.9576], ["O", 0.71, 0.6213, 0.6707], ["N", 0.2813, 0.7287, 0.5019], ["Y", 0.0057, 0.2022, 0.8772], ["O", 0.2467, 0.8549, 0.6867], ["O", 0.1252, 0.6071, 0.9856], ["O", 0.0612, 0.8845, 0.6199], ["O", 0.7782, 0.9507, 0.9588], ["N", 0.4963, 0.736, 0.5468], ["Ti", 0.2221, 0.6206, 0.7755], ["O", 0.8859, 0.6284, 0.6045], ["Ti", 0.7066, 0.5737, 0.6175], ["Ti", 0.0697, 0.3772, 0.7699], ["N", 0.5202, 0.0196, 0.7248], ["N", 0.5104, 0.7743, 0.6717], ["Ti", 0.6784, 0.8228, 0.6633], ["O", 0.8154, 0.0265, 0.7447], ["O", 0.6734, 0.9764, 0.645], ["N", 0.9972, 0.1206, 0.5902], ["O", 0.5354, 0.5719, 0.6147], ["O", 0.9114, 0.8537, 0.4473], ["N", 0.8661, 0.8938, 0.5684], ["Ti", 0.9506, 0.0819, 0.7705], ["O", 0.2914, 0.9821, 0.9493], ["O", 0.7236, 0.555, 0.8892], ["O", 0.2043, 0.6184, 0.9022], ["Ti", 0.6176, 0.1565, 0.5309], ["Ti", 0.1995, 0.1766, 0.7091], ["O", 0.9964, 0.5262, 0.908], ["Ti", 0.3513, 0.426, 0.7233], ["N", 0.4567, 0.5592, 0.8905], ["O", 0.1227, 0.8338, 0.8695], ["O", 0.1238, 0.3557, 0.715], ["N", 0.1712, 0.0929, 0.6606], ["Ti", 0.048, 0.9761, 0.5617], ["O", 0.4816, 0.7708, 0.9493], ["Ti", 0.7085, 0.9772, 0.5874], ["O", 0.8835, 0.2198, 0.6569], ["Ti", 0.4217, 0.9015, 0.6939], ["Ti", 0.6623, 0.7324, 0.542], ["O", 0.7512, 0.1424, 0.5768], ["O", 0.6505, 0.2255, 0.8812], ["Ti", 0.1822, 0.8954, 0.7395], ["N", 0.5843, 0.994, 0.5518], ["N", 0.66, 0.294, 0.796], ["Ti", 0.454, 0.9332, 0.9412], ["O", 0.2477, 0.0558, 0.7472], ["N", 0.737, 0.8, 0.4953], ["Ti", 0.5993, 0.637, 0.9099], ["O", 0.0525, 0.3112, 0.9436], ["O", 0.3645, 0.8601, 0.8783], ["O", 0.3864, 0.9895, 0.6461], ["O", 0.5474, 0.983, 0.9819], ["O", 0.4471, 0.343, 0.8539], ["Ti", 0.0008, 0.4796, 0.6056], ["O", 0.9194, 0.4684, 0.6608], ["Ti", 0.4059, 0.6216, 0.5176], ["Ti", 0.868, 0.5282, 0.866], ["O", 0.6632, 0.1616, 0.9789], ["N", 0.5647, 0.9705, 0.8045], ["O", 0.8619, 0.8427, 0.6624], ["Ti", 0.4448, 0.5055, 0.8217], ["Y", 0.5901, 0.6253, 0.726], ["O", 0.045, 0.9838, 0.802], ["Ti", 0.9827, 0.8552, 0.8333], ["O", 0.9257, 0.3755, 0.5657], ["O", 0.7088, 0.5761, 0.5434], ["Ti", 0.5254, 0.8957, 0.8556], ["N", 0.6135, 0.1208, 0.47], ["Ti", 0.2456, 0.9237, 0.6303], ["O", 0.8955, 0.3644, 0.8573], ["Ti", 0.8172, 0.3368, 0.8008], ["Y", 0.9781, 0.0362, 0.6666], ["Ti", 0.4212, 0.0214, 0.7715], ["O", 0.1394, 0.2665, 0.8069], ["O", 0.0798, 0.8189, 0.5392], ["N", 0.9701, 0.7716, 0.9447], ["N", 0.4882, 0.3143, 0.9471], ["Ti", 0.2756, 0.2424, 0.8381], ["O", 0.8577, 0.1691, 0.9205], ["Y", 0.3797, 0.9046, 0.5374], ["Ti", 0.3673, 0.342, 0.525], ["O", 0.0258, 0.9105, 0.7201], ["Ti", 0.0483, 0.6872, 0.8993], ["O", 0.3292, 0.2731, 0.7007], ["O", 0.2404, 0.2691, 0.5412], ["O", 0.8917, 0.8045, 0.7876], ["O", 0.4133, 0.951, 0.4747], ["Ti", 0.1422, 0.4402, 0.9217], ["N", 0.072, 0.0054, 0.9337], ["O", 0.3289, 0.8012, 0.6025], ["O", 0.1032, 0.5663, 0.5728], ["N", 0.7292, 0.3015, 0.5062], ["O", 0.5397, 0.0005, 0.8981], ["O", 0.3578, 0.4936, 0.5472], ["O", 0.6043, 0.7657, 0.8722], ["Ti", 0.9619, 0.3437, 0.6906], ["O", 0.2165, 0.0069, 0.5737], ["N", 0.2113, 0.1068, 0.8656], ["O", 0.407, 0.1607, 0.809], ["N", 0.1202, 0.5977, 0.4656], ["N", 0.9114, 0.3594, 0.7491], ["Ti", 0.9208, 0.7894, 0.6108], ["N", 0.6347, 0.6084, 0.9711], ["O", 0.2772, 0.4535, 0.9599], ["O", 0.9419, 0.6708, 0.5124], ["Ti", 0.8793, 0.2301, 0.5984], ["Ti", 0.3967, 0.3975, 0.9124], ["O", 0.1527, 0.1529, 0.4625], ["O", 0.49, 0.2441, 0.5439], ["Ti", 0.9085, 0.8287, 0.5071], ["Ti", 0.9184, 0.9278, 0.9294], ["O", 0.0847, 0.3558, 0.6275], ["Ti", 0.5621, 0.2262, 0.8327], ["O", 0.1598, 0.1483, 0.9949], ["O", 0.724, 0.409, 0.5981], ["Ti", 0.4872, 0.7211, 0.6118], ["Y", 0.1827, 0.2058, 0.6012], ["O", 0.3643, 0.8704, 0.7541], ["N", 0.3576, 0.3501, 0.4633], ["Ti", 0.2054, 0.9677, 0.8929], ["Ti", 0.7269, 0.2487, 0.9305], ["O", 0.0253, 0.1529, 0.7251], ["Ti", 0.9373, 0.6278, 0.7843], ["N", 0.9529, 0.6813, 0.8511]]}, "structure_after_r2scan": {"lattice_angstrom": [[11.229, 0.0, 0.0], [0.0, 11.229, 0.0], [0.0, 0.0, 31.615]], "sites_fractional": [["Ge", 0.0402, 0.0348, 0.4514], ["Ge", 0.2433, 0.2524, 0.4359], ["Ge", 0.9878, 0.48, 0.453], ["Ge", 0.2218, 0.6906, 0.4469], ["Ge", 0.5015, 0.0127, 0.4448], ["Ge", 0.703, 0.2386, 0.4526], ["Ge", 0.4563, 0.4563, 0.437], ["Ge", 0.7637, 0.7655, 0.4386], ["Ge", 0.37, 0.1183, 0.3952], ["Ge", 0.3607, 0.6105, 0.3947], ["Ge", 0.8708, 0.13, 0.4087], ["Ge", 0.8731, 0.6063, 0.4001], ["Si", 0.11, 0.3825, 0.397], ["Si", 0.1283, 0.87, 0.4068], ["Si", 0.6181, 0.3673, 0.3982], ["Si", 0.62, 0.8809, 0.3986], ["Si", 0.2439, 0.9887, 0.3567], ["Si", 0.2386, 0.49, 0.3528], ["Si", 0.7515, 0.0025, 0.3585], ["Si", 0.744, 0.4938, 0.356], ["Ge", 0.9939, 0.2466, 0.3571], ["Ge", 0.9987, 0.7489, 0.3595], ["Ge", 0.4976, 0.2458, 0.3541], ["Ge", 0.4979, 0.7481, 0.3567], ["Ge", 0.1264, 0.1236, 0.3108], ["Ge", 0.3736, 0.3764, 0.3108], ["Ge", 0.1264, 0.6236, 0.3108], ["Ge", 0.3736, 0.8764, 0.3108], ["Ge", 0.6264, 0.1236, 0.3108], ["Ge", 0.8736, 0.3764, 0.3108], ["Ge", 0.6264, 0.6236, 0.3108], ["Ge", 0.8736, 0.8764, 0.3108], ["Ge", 0.0014, 0.9986, 0.2654], ["Ge", 0.2486, 0.2514, 0.2654], ["Ge", 0.0014, 0.4986, 0.2654], ["Ge", 0.2486, 0.7514, 0.2654], ["Ge", 0.5014, 0.9986, 0.2654], ["Ge", 0.7486, 0.2514, 0.2654], ["Ge", 0.5014, 0.4986, 0.2654], ["Ge", 0.7486, 0.7514, 0.2654], ["Ge", 0.3736, 0.1236, 0.221], ["Ge", 0.3736, 0.6236, 0.221], ["Ge", 0.8736, 0.1236, 0.221], ["Ge", 0.8736, 0.6236, 0.221], ["Si", 0.1264, 0.3764, 0.221], ["Si", 0.1264, 0.8764, 0.221], ["Si", 0.6264, 0.3764, 0.221], ["Si", 0.6264, 0.8764, 0.221], ["Si", 0.2486, 0.9986, 0.1776], ["Si", 0.2486, 0.4986, 0.1776], ["Si", 0.7486, 0.9986, 0.1776], ["Si", 0.7486, 0.4986, 0.1776], ["Ge", 0.0014, 0.2514, 0.1776], ["Ge", 0.0014, 0.7514, 0.1776], ["Ge", 0.5014, 0.2514, 0.1776], ["Ge", 0.5014, 0.7514, 0.1776], ["Ge", 0.1264, 0.1236, 0.1332], ["Ge", 0.3736, 0.3764, 0.1332], ["Ge", 0.1264, 0.6236, 0.1332], ["Ge", 0.3736, 0.8764, 0.1332], ["Ge", 0.6264, 0.1236, 0.1332], ["Ge", 0.8736, 0.3764, 0.1332], ["Ge", 0.6264, 0.6236, 0.1332], ["Ge", 0.8736, 0.8764, 0.1332], ["Ge", 0.9978, 0.003, 0.0852], ["Ge", 0.2619, 0.2428, 0.087], ["Ge", 0.9969, 0.5005, 0.0885], ["Ge", 0.2486, 0.7591, 0.0853], ["Ge", 0.5016, 0.9983, 0.0881], ["Ge", 0.7532, 0.2511, 0.0872], ["Ge", 0.4969, 0.5007, 0.0894], ["Ge", 0.7562, 0.7453, 0.0876], ["Ge", 0.3692, 0.1017, 0.0372], ["Ge", 0.3774, 0.6278, 0.0431], ["Ge", 0.867, 0.1225, 0.0373], ["Ge", 0.8652, 0.6095, 0.0392], ["Si", 0.1355, 0.3823, 0.0505], ["Si", 0.1234, 0.885, 0.0379], ["Si", 0.6237, 0.3802, 0.0473], ["Si", 0.638, 0.8797, 0.0472], ["Si", 0.166, 0.0146, 0.9782], ["Si", 0.2248, 0.5247, 0.0067], ["Si", 0.6978, 0.0246, 0.9947], ["Si", 0.7186, 0.4986, 0.997], ["Ge", 0.0317, 0.2527, 0.0034], ["Ge", 0.009, 0.7326, 0.0011], ["Ge", 0.5184, 0.2442, 0.0024], ["Ge", 0.5412, 0.7242, 0.0055], ["N", 0.8494, 0.6159, 0.7414], ["Ti", 0.7268, 0.4193, 0.5507], ["O", 0.5156, 0.5621, 0.4742], ["Ti", 0.6583, 0.9608, 0.7554], ["O", 0.8873, 0.9327, 0.872], ["N", 0.0731, 0.5315, 0.789], ["Ti", 0.8686, 0.7737, 0.7291], ["Ti", 0.1076, 0.6467, 0.5265], ["O", 0.3705, 0.3902, 0.7875], ["O", 0.517, 0.4612, 0.7153], ["O", 0.8268, 0.4859, 0.8202], ["O", 0.5652, 0.5572, 0.8005], ["N", 0.2098, 0.3484, 0.8868], ["O", 0.9924, 0.9913, 0.505], ["N", 0.6536, 0.7642, 0.6037], ["N", 0.7021, 0.8148, 0.7301], ["N", 0.3246, 0.616, 0.8239], ["O", 0.2785, 0.552, 0.7302], ["O", 0.9115, 0.1775, 0.8304], ["Ti", 0.3217, 0.6707, 0.8777], ["O", 0.1573, 0.7697, 0.7753], ["O", 0.7694, 0.4011, 0.9632], ["O", 0.6874, 0.6322, 0.6685], ["N", 0.2865, 0.6894, 0.502], ["Y", 0.0252, 0.193, 0.8911], ["O", 0.244, 0.858, 0.6877], ["O", 0.1234, 0.6166, 0.9889], ["O", 0.056, 0.8706, 0.6208], ["O", 0.7695, 0.9464, 0.9594], ["N", 0.4828, 0.7622, 0.5466], ["Ti", 0.2156, 0.6185, 0.7769], ["O", 0.8797, 0.6114, 0.6086], ["Ti", 0.6557, 0.5761, 0.6145], ["Ti", 0.0666, 0.3702, 0.7713], ["N", 0.5209, 0.0261, 0.7284], ["N", 0.5096, 0.805, 0.6687], ["Ti", 0.677, 0.8103, 0.6616], ["O", 0.8048, 0.0434, 0.758], ["O", 0.7387, 0.9722, 0.6443], ["N", 0.958, 0.0945, 0.5929], ["O", 0.492, 0.5927, 0.617], ["O", 0.9081, 0.841, 0.4476], ["N", 0.8708, 0.8718, 0.5682], ["Ti", 0.9404, 0.1109, 0.7762], ["O", 0.2892, 0.9773, 0.9493], ["O", 0.7022, 0.5506, 0.8961], ["O", 0.1861, 0.612, 0.9023], ["Ti", 0.6151, 0.1542, 0.5308], ["Ti", 0.1882, 0.1743, 0.7086], ["O", 0.9807, 0.5288, 0.9174], ["Ti", 0.3749, 0.4147, 0.7292], ["N", 0.4414, 0.5594, 0.8958], ["O", 0.1131, 0.8282, 0.869], ["O", 0.0996, 0.3415, 0.715], ["N", 0.155, 0.089, 0.6596], ["Ti", 0.0329, 0.9606, 0.5631], ["O", 0.4824, 0.7775, 0.953], ["Ti", 0.7638, 0.0099, 0.5888], ["O", 0.8617, 0.2033, 0.6631], ["Ti", 0.4171, 0.9159, 0.695], ["Ti", 0.6413, 0.8129, 0.5445], ["O", 0.7394, 0.1769, 0.5795], ["O", 0.6458, 0.2149, 0.8948], ["Ti", 0.1718, 0.898, 0.7396], ["N", 0.6397, 0.9835, 0.5511], ["N", 0.658, 0.2695, 0.8102], ["Ti", 0.4546, 0.9384, 0.9435], ["O", 0.2424, 0.0576, 0.7467], ["N", 0.735, 0.7804, 0.4958], ["Ti", 0.5827, 0.64, 0.9162], ["O", 0.0395, 0.3167, 0.9496], ["O", 0.3542, 0.8446, 0.8773], ["O", 0.3752, 0.0052, 0.6481], ["O", 0.5492, 0.996, 0.9817], ["O", 0.4403, 0.3324, 0.8627], ["Ti", 0.9804, 0.4784, 0.6065], ["O", 0.916, 0.4488, 0.6674], ["Ti", 0.4319, 0.6162, 0.5191], ["Ti", 0.8498, 0.5172, 0.8793], ["O", 0.6717, 0.1713, 0.9814], ["N", 0.5589, 0.9515, 0.8052], ["O", 0.8673, 0.7991, 0.6659], ["Ti", 0.4472, 0.4915, 0.8261], ["Y", 0.6432, 0.5978, 0.7358], ["O", 0.0323, 0.9866, 0.7999], ["Ti", 0.9818, 0.8615, 0.8325], ["O", 0.8869, 0.388, 0.5691], ["O", 0.6833, 0.5716, 0.5505], ["Ti", 0.5145, 0.8837, 0.8568], ["N", 0.6053, 0.1151, 0.4702], ["Ti", 0.2335, 0.9373, 0.6344], ["O", 0.8549, 0.3441, 0.8814], ["Ti", 0.8135, 0.3123, 0.8184], ["Y", 0.9552, 0.0161, 0.6698], ["Ti", 0.419, 0.0192, 0.7741], ["O", 0.1508, 0.2622, 0.8028], ["O", 0.1073, 0.8127, 0.537], ["N", 0.9669, 0.7831, 0.9467], ["N", 0.4691, 0.3166, 0.954], ["Ti", 0.2751, 0.2381, 0.8402], ["O", 0.8692, 0.1396, 0.929], ["Y", 0.3104, 0.8742, 0.5331], ["Ti", 0.3708, 0.3308, 0.5266], ["O", 0.0189, 0.8848, 0.7193], ["Ti", 0.031, 0.6881, 0.9019], ["O", 0.3178, 0.2752, 0.7039], ["O", 0.2315, 0.291, 0.5452], ["O", 0.9084, 0.7849, 0.788], ["O", 0.406, 0.9514, 0.4821], ["Ti", 0.1309, 0.4419, 0.9245], ["N", 0.0745, 0.0065, 0.9333], ["O", 0.3133, 0.8152, 0.6027], ["O", 0.0971, 0.5534, 0.5767], ["N", 0.699, 0.3014, 0.5069], ["O", 0.5195, 0.0034, 0.8956], ["O", 0.4009, 0.4783, 0.547], ["O", 0.6008, 0.765, 0.8773], ["Ti", 0.9376, 0.3201, 0.6971], ["O", 0.1948, 0.0115, 0.5745], ["N", 0.2076, 0.1004, 0.8658], ["O", 0.4083, 0.1458, 0.8176], ["N", 0.1061, 0.5907, 0.4673], ["N", 0.9084, 0.3141, 0.7624], ["Ti", 0.9221, 0.768, 0.6127], ["N", 0.6287, 0.6097, 0.9762], ["O", 0.2642, 0.4558, 0.9619], ["O", 0.9443, 0.6637, 0.5197], ["Ti", 0.8818, 0.2366, 0.6057], ["Ti", 0.3849, 0.3943, 0.9182], ["O", 0.1498, 0.1482, 0.4654], ["O", 0.4733, 0.2111, 0.5464], ["Ti", 0.8982, 0.8135, 0.5064], ["Ti", 0.9089, 0.9402, 0.9292], ["O", 0.036, 0.3181, 0.6203], ["Ti", 0.5543, 0.209, 0.8465], ["O", 0.1557, 0.1511, 0.9941], ["O", 0.6758, 0.4117, 0.6054], ["Ti", 0.4693, 0.7484, 0.6109], ["Y", 0.1671, 0.1958, 0.5978], ["O", 0.3598, 0.8764, 0.7549], ["N", 0.3565, 0.3472, 0.4652], ["Ti", 0.2026, 0.9599, 0.8929], ["Ti", 0.7592, 0.255, 0.9312], ["O", 0.0173, 0.1333, 0.7245], ["Ti", 0.922, 0.6085, 0.7954], ["N", 0.9272, 0.6704, 0.8572]]}, "definitions": "The barrier for holes is the channel's valence edge less the insulator's, and that for electrons is the insulator's conduction edge less the channel's. By our own rule, the glass's valence edge passes over one filled level for every 20 anions, which in oxides usually puts it 0.2 to 0.7 eV under the highest, and with nitrogen can put it further. Its conduction edge passes over up to as many empty levels that are spread over fewer than ten atoms.", "run_times": ["r²SCAN and HSE06 on the channel's crystal in our DFT code (8 atoms): 227 s on 16 vCPUs (AMD EPYC).", "melt, quench and vibrations of the glass with PET-MAD, 6 runs (108 atoms): 2,085 to 2,229 s each on 4 vCPUs (AMD EPYC).", "r²SCAN relaxation of the glass in our DFT code, 6 runs (108 atoms): 221 to 739 s each on 16 vCPUs (Intel Xeon).", "levels of the glass in our DFT code, once with HSE06 and twice with dielectric-dependent PBE0, 6 runs (108 atoms): 300 to 381 s each on 16 vCPUs (AMD EPYC, Intel Xeon).", "melt and quench of the insulator on the channel with PET-MAD, 10 runs (234 atoms): 623 to 1,504 s each on 16 vCPUs (AMD EPYC, Intel Xeon).", "r²SCAN relaxation of the stack in our DFT code, 10 runs (234 atoms): 295 to 646 s each on 16 vCPUs (Intel Xeon)."]}